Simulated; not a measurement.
{"formula": "InTeS", "space_group": "Cmcm", "property": "Seebeck coefficient against doping and temperature", "of": {"carriers": "electrons"}, "method": {"name": "Boltzmann equation at a constant relaxation time, on r²SCAN's bands with spin–orbit coupling and without rVV10", "program": "The DFT code and BoltzTraP2 26.3.1", "known_error": "In our tests on six undoped semimetals at 300 K, it had the wrong sign in four, and missed the measured coefficients by 9 to 177 μV/K. In later tests with the DFT code on ScAs and WSi₂, whose bands overlap by over 1 eV, it had the right signs, and missed their small coefficients by up to 7 μV/K. Our only test on a doped crystal whose bands overlap by over 0.1 eV in r²SCAN was Cu₃SbSe₄, which is really a semiconductor, and there it missed measured coefficients by up to 340 μV/K."}, "notes": ["Each mass is that of one parabolic band with as many electrons and the same conductivity or Seebeck coefficient. Those are of the electrons alone, and count the undoped crystal's own among them.", "While one sign of carrier conducts, the coefficient depends on how the relaxation time changes with energy, and not on its length. The second set of values has scattering in proportion to the density of states, which in doped crystals missed measurements by more, nearly always falling short, and sometimes had the wrong sign. Among undoped semimetals it had the measured sign in CoSi, NbP, NbAs, TaAs and ScAs, but on r²SCAN's bands not in Fe₂VAl.", "Doping only moves the Fermi level in the static crystal's bands, which is crude at 10²¹ per cm³. Phonon drag and polarons are left out, and whether the crystal can be so doped or so heated isn't calculated."], "caution": "Some of these results are doubtful; see the notes after them.", "structure": {"cell": {"a": 3.977, "b": 14.038, "c": 5.622}, "sites": [["In", "4c", 0, 0.1796, 0.25], ["Te", "4c", 0, 0.522, 0.25], ["S", "4c", 0, 0.7992, 0.25]], "relaxed_in": "r²SCAN+rVV10", "starting_structure": "a calculated one from the Alexandria database"}, "values": {"seebeck_coefficient_microvolt_per_K": null}, "ground_state": {"method": "r²SCAN+rVV10", "program": "dft", "energy_above_hull_meV_per_atom": 84, "magnetic_order": "none"}, "notes_on_the_results": {"notes": ["The interpolation misses further points by about 17 meV, which is more than our check allows. So the figures are only a guide, and aren't counted as this crystal's values.", "The undoped crystal's own electrons and holes change the coefficient by 10 μV/K or more up to 10²¹ per cm³ at 300 K, up to 10²¹ at 600 K and up to 10²¹ at 900 K, and the second set's often at heavier doping and lower temperature too. Those values, of which some even have their sign reversed, hang on the overlap, and on giving electrons and holes the same relaxation time. r²SCAN can close a real gap.", "The bands have an overlap of 0.80 eV, against an overlap of 0.91 eV without spin–orbit coupling. A narrow gap or an overlap can change much with the method, and these results with it.", "Within 0.3 eV of their bottom, the conduction bands have minima at a point near k = (0.09, 0.99, 0.5) (2 valleys), at a point near k = (0.13, 0.92, 0.5) (4 valleys, 0.03 eV higher) and at a point near k = (0.04, 1, 0.5) (2 valleys, 0.03 eV higher). Here k is in the reciprocal axes of the conventional cell. Valleys with a barrier of under 15 meV between them count as one.", "BoltzTraP2 interpolated the bands from 800 k-points that symmetry leaves distinct, and misses further points in and around the overlap by about 17 meV.", "If the real crystal has a gap, even HSE06 may leave it too narrow or closed, since the structure was relaxed without one, which can move the bonds that set it.", "The undoped values hang on the overlap, and the coefficient above all on the assumption that electrons and holes have the same relaxation time.", "The values without an axis are for grains of all orientations side by side. It can conduct under 5% as well along b as it does at best, so the coefficient there is of little use, and a few carriers of the other sign can set it.", "The highest power factor is sought among the dopings of 10¹⁷ to 10²¹ per cm³ that give the coefficient the carriers' own sign, and leave the Fermi level within 0.5 eV of the overlap. At 300, 600 and 900 K it is still rising at one of those limits. At 300, 600 and 900 K its coefficient is under 100 μV/K in size, so the carriers' own conduction of heat would leave a poor thermoelectric."]}, "run_times": {"this_property": ["r²SCAN single point, 2 runs (6 atoms): 6 s (72 k-points) and 14 s (560 k-points) on 4 vCPUs (AMD EPYC).", "r²SCAN single point with band energies (6 atoms, 320 k-points, bands at 235 k-points): 10 s on 16 vCPUs (AMD EPYC).", "r²SCAN+SOC single point with band energies, 4 runs (6 atoms, 360 k-points): from 18 s (bands at 51 k-points) to 28 s (bands at 254 k-points) on 16 vCPUs, summing to 91 s.", "BoltzTraP2, band interpolation and Boltzmann transport (6 atoms, 6 bands, 800 irreducible k-points): 26 s on 4 vCPUs (AMD EPYC).", "BoltzTraP2, band interpolation and search for valleys (6 atoms, 6 bands, 800 irreducible k-points): 22 s on 4 vCPUs (AMD EPYC).", "Together these used 31 vCPU-minutes."]}}